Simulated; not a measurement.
{"formula": "Sr2MgCu4Ge3", "space_group": "P-4m2", "property": "optical response and colour of a metal", "method": {"name": "r²SCAN", "program": "dft", "known_error": "In our tests on 21 metals, its reflectance near 633 nm missed the measured one by 4 percentage points in the median, but by 19 to 28 in copper, TiN and AuAl₂, and in an earlier test by 38 in VN."}, "notes": ["The spectrum is that of independent particles, without local fields or spin–orbit coupling. The free electrons' damping isn't calculated, but taken as 0.1 eV. The transitions between bands are smeared by 0.1 eV, and their lifetimes, which would smooth peaks and dips, are left out.", "A reflectance is a flat surface's at normal incidence, and the colour is that of its mirror reflection in daylight. They and ε are means over polarisations. The film is free-standing and has that mean ε, and the sunlight is AM1.5G. The sphere is far smaller than the wavelength, and a value for a range is a mean over photon energy. The dip is the lowest clear local minimum from 390 to 750 nm, and its place is only rough.", "r²SCAN puts the filled d bands of Cu too high, so any transitions from them begin too low, in a true metal by some tenths of an eV.", "The lowest plasmon is taken as the first energy at which ε₁ rises through zero with an ε₂ under 2, or under 5 if that zero is sharp. The strongest peak of energy loss can lie far higher. Over 8 eV ε₁ often grazes zero, so the plasmon can be many eV wide, and another zero could have counted. Its energy hasn't been tested against measurement."], "structure": {"cell": {"a": 4.275, "c": 10.317}, "sites": [["Sr", "2g", 0, 0.5, 0.2628], ["Mg", "1a", 0, 0, 0], ["Cu", "1c", 0.5, 0.5, 0.5], ["Cu", "1d", 0, 0, 0.5], ["Cu", "2g", 0, 0.5, 0.8616], ["Ge", "1b", 0.5, 0.5, 0], ["Ge", "2g", 0, 0.5, 0.6238]], "relaxed_in": "r²SCAN", "starting_structure": "a calculated one from the Alexandria database"}, "values": {"unscreened_plasma_energy_of_free_electrons_eV": 4.57, "least_unscreened_plasma_energy_over_polarisations_eV": 4.27, "polarisation_of_plasmon_and_onset": "none, as they are those of the mean ε", "lowest_plasmon_eV": 13.45, "interband_onset_eV": null, "reflectance_percent": {"450 nm": 40, "550 nm": 49, "633 nm": 59, "650 nm": 60}, "permittivity_at_633_nm": {"ε1": -6.0, "ε2": 11}, "dip_in_reflectance": {"wavelength_nm": 410, "reflectance_percent": 38}, "interband_ε2": {"0.5 eV": 59, "0.75 eV": 33, "1 eV": 24, "1.25 eV": 18, "1.5 eV": 16, "2 eV": 9.8, "3 eV": 9.1, "5 eV": 6.1}, "plasmonic_quality_−ε1/ε2_at_633_nm": 0.55, "colour_CIELAB": {"L*": 77, "a*": 3, "b*": 10, "C*": 11}, "sunlight_absorbed_by_an_opaque_piece_percent": 41, "daylight_through_a_10_nm_film_percent": 42, "width_of_hyperbolic_range_eV": 0.0, "absorption_of_a_small_sphere_in_water_um2_per_um3": {"400 to 700 nm": 24, "700 to 1350 nm": 6.9}, "mean_interband_ε2_from_800_to_2500_nm": 27}, "ground_state": {"method": "r²SCAN", "program": "dft", "energy_above_hull_meV_per_atom": 75, "magnetic_order": "none"}, "notes_on_the_results": {"notes": ["The free electrons' plasma energy is 4.57 eV (4.7 across c and 4.3 along c). The mean ε₁ first rises through zero at 2.49 eV, but with an ε₂ of 9.7 that is too damped to count as a plasmon. The lowest zero that is sharp, or has little loss, is the plasmon at 13.45 eV. By axis, the lowest plasmons are: none under 8 eV (a zero at 1.50 eV is too damped) across c and 2.74 eV along c.", "Up to 8 eV, the mean ε₂ of the transitions between bands has a local peak of 11 at 3.6 eV. It is already over 1 at 0.3 eV, the lowest energy that is looked at, so no onset is given. A clear window, in which it stays under 1 just above the plasmon, is looked for only where the plasmon lies under 5 eV.", "At 633 nm, by axis, ε is −2.3 + 12i across c and −13 + 7.8i along c. Depending on the polarisation, it reflects 50% across c and 78% along c, a contrast of 28 points.", "Between 0.5 and 5 eV, a small sphere of it in water absorbs with its most prominent peak at 2.59 eV, where its cross-section for each volume is 35 μm² per μm³ and ε is −2.6 + 3.9i for the polarisation that absorbs most. By 5 eV that cross-section has risen further, to 84. The sphere's plasmon needs ε₁ near −3.5 and a small ε₂.", "From 2.11 eV to 2.74 eV, ε₁ is negative for one polarisation and positive for another, and that is the widest of several such stretches. But to count as hyperbolic it has to be larger in size than ε₂ in both, and no such range is 0.05 eV wide. Within that stretch it comes nearest at 2.24 eV, where ε is 2.5 + 11i across c and −6.7 + 4.9i along c."]}, "run_times": {"this_property": ["r²SCAN single point with independent-particle optics (10 atoms, 294 k-points, 147-point k-mesh for the optics, 141 bands, k·p interpolation between the k-points): 81 s on 4 vCPUs (AMD EPYC)."]}}